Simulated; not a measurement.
{"formula": "TiTa4S10", "space_group": "R3m", "property": "band gap", "method": {"name": "HSE06, without phonons or spin–orbit coupling", "program": "dft", "known_error": "In our tests HSE06 left no gap in two magnets that are measured to have one of about 1 eV or more."}, "notes": ["The calculation keeps the crystal's symmetry, so it could miss a gap that needs orbitals or charges to order, or atoms to pair.", "Spin–orbit coupling, which is left out, can open a gap in a partly filled 4d or 5d shell.", "An atomic sphere holds only a third to three quarters of a 4d or 5d ion's spin.", "The remaining notes are on the crystal's structure and ground state.", "The magnetic orders were compared without spin–orbit coupling, which is strong on Ta, and can change which is lowest."], "caution": "Some of these results are doubtful; see the notes after them.", "values": {"band_gap_eV": 0.0, "sizes_of_the_largest_moments_within_atomic_spheres_μB": {"Ta": 0.36}}, "measured": ["Measured on Ti0.2Ta0.8S2 (alloy): band gap 0 eV (a metal, no gap)."], "structure": {"cell": {"a": 3.328, "c": 91.934}, "sites": [["Ti", "3a", 0, 0, 0], ["Ta", "3a", 0, 0, 0.2001], ["Ta", "3a", 0, 0, 0.3997], ["Ta", "3a", 0, 0, 0.6004], ["Ta", "3a", 0, 0, 0.7999], ["S", "3a", 0, 0, 0.0495], ["S", "3a", 0, 0, 0.0833], ["S", "3a", 0, 0, 0.2501], ["S", "3a", 0, 0, 0.284], ["S", "3a", 0, 0, 0.4497], ["S", "3a", 0, 0, 0.4835], ["S", "3a", 0, 0, 0.6504], ["S", "3a", 0, 0, 0.683], ["S", "3a", 0, 0, 0.8499], ["S", "3a", 0, 0, 0.8838]], "relaxed_in": "r²SCAN+rVV10", "starting_structure": "a calculated one, made by putting other elements into a structure from the Materials Project or the Crystallography Open Database and relaxing it with the learned potential PET-OMat"}, "ground_state": {"method": "r²SCAN+rVV10", "program": "dft", "energy_above_hull_meV_per_atom": 36, "band_gap_eV": 0.0, "band_gap_with_spin_orbit_eV": 0.0, "magnetic_order": "ferromagnetic", "kind_of_order_is_decided_in_this_method": false}, "notes_on_the_results": {"notes": ["It isn't counted as a half-metal in HSE06: the minority spin has a gap of 0.77 eV, but the Fermi level lies at or beyond its upper edge.", "HSE06's run for the gap ends with other moments than the ground state's: the net moment per formula unit goes from 2.68 to 3.13 μB.", "The remaining notes are on the crystal's structure and ground state.", "The crystal's relaxation moved far from the starting structure.", "The magnetic order is undecided, since the lowest states are too close to rank with confidence. DFT often gives a metal weak moments that the real one lacks, so this one's may not be real."]}, "run_times": {"this_property": ["HSE06 single point with band energies (15 atoms, 64 k-points, bands at 6 k-points, spin-polarised): 1.9 min on 16 vCPUs (AMD EPYC).", "HSE06 single point with band energies (15 atoms, 64 k-points, bands at 6 k-points, spin-polarised): 77 s on 32 vCPUs (AMD EPYC).", "PBEsol+U single point, 4 runs (15 atoms, 25 k-points, spin-polarised): 10 to 20 s each on 4 vCPUs (AMD EPYC), summing to 63 s.", "PBEsol+U search for the lowest filling of the orbitals (15 atoms, 25 k-points, spin-polarised, light settings): 2.8 min on 4 vCPUs (AMD EPYC).", "Together these used 87 vCPU-minutes."]}}